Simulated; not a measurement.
{"formula": "Rb11O5I", "space_group": "C2/m", "property": "electric field gradients and quadrupole couplings", "method": {"name": "r²SCAN+rVV10", "program": "dft", "known_error": "In our tests on 74 crystals, 83 quadrupole couplings of various elements lay typically 10% from the measured ones, and within 25% four times in five, though small ones can be far off."}, "notes": ["The gradients are for atoms at rest. Vzz is the tensor's principal value of largest size. A coupling is the size of eQVzz/h, for the isotope's tabulated quadrupole moment Q (Stone, IAEA, INDC(NDS)-0833, 2021). A site's number counts its element's sites in the structure's order.", "Spin–orbit coupling is left out, which can move the gradients at and beside I. In our tests it moved some heavy elements' by next to nothing, and Bi's in Bi₂Se₃ by over half."], "caution": "The crystal's structure or ground state is in some doubt; see the notes after the results.", "structure": {"cell": {"a": 11.057, "b": 12.925, "c": 7.431, "beta": 111.73}, "sites": [["Rb", "2a", 0, 0, 0], ["Rb", "4i", 0.3203, 0, 0.1536], ["Rb", "8j", 0.0841, 0.2291, 0.8272], ["Rb", "8j", 0.1927, 0.3688, 0.4398], ["O", "2d", 0, 0.5, 0.5], ["O", "8j", 0.1843, 0.1811, 0.1971], ["I", "2c", 0, 0, 0.5]], "relaxed_in": "r²SCAN+rVV10", "starting_structure": "a calculated one from the Alexandria database"}, "values": {"sites": {"Rb1": {"Vzz_1e21_V_per_m2": 10.4, "asymmetry": 0.12, "isotope": "87Rb", "quadrupole_coupling_size_MHz": 33.6, "highest_NQR_line_MHz": 16.9}, "Rb2": {"Vzz_1e21_V_per_m2": 8.1, "asymmetry": 0.09, "isotope": "87Rb", "quadrupole_coupling_size_MHz": 26.1, "highest_NQR_line_MHz": 13.1}, "Rb3": {"Vzz_1e21_V_per_m2": 12.3, "asymmetry": 0.78, "isotope": "87Rb", "quadrupole_coupling_size_MHz": 39.6, "highest_NQR_line_MHz": 21.7}, "Rb4": {"Vzz_1e21_V_per_m2": 8.92, "asymmetry": 0.46, "isotope": "87Rb", "quadrupole_coupling_size_MHz": 28.8, "highest_NQR_line_MHz": 14.9}, "O1": {"Vzz_1e21_V_per_m2": -3.11, "asymmetry": 0.5, "isotope": "17O", "quadrupole_coupling_size_MHz": 1.93, "highest_NQR_line_MHz": 0.554}, "O2": {"Vzz_1e21_V_per_m2": 2.22, "asymmetry": 0.71, "isotope": "17O", "quadrupole_coupling_size_MHz": 1.38, "highest_NQR_line_MHz": 0.382}, "I": {"Vzz_1e21_V_per_m2": 11.3, "asymmetry": 0.64, "Vzz_axis": "at 54° to its shortest bond (to Rb)", "isotope": "127I", "quadrupole_coupling_size_MHz": 188, "highest_NQR_line_MHz": 53.0}}}, "ground_state": {"method": "r²SCAN+rVV10", "program": "dft", "energy_above_hull_meV_per_atom": 80, "magnetic_order": "none"}, "notes_on_the_results": {"notes": ["By Löwdin's projections, I's p orbital along the axis of Vzz holds 1.88 electrons, and the two across it 1.90 each on average. These counts move charge from anions to cations, so they compare only between sites with like neighbours, and to about 0.03 electron. In our tests an imbalance of under 0.2 electron followed the gradient poorly.", "The remaining notes are on the crystal's structure and ground state.", "The crystal's relaxation moved far from the starting structure.", "At its size, the gap in r²SCAN+rVV10 is typically 20 to 40% too narrow, by our tests, and can be under half the real one."]}, "run_times": {"this_property": ["r²SCAN+rVV10 single point with electric field gradients (17 atoms, 80 k-points): 12 s on 16 vCPUs (Intel Xeon).", "r²SCAN+rVV10 single point (17 atoms, 80 k-points): 29 s on 16 vCPUs (Intel Xeon).", "Together these used 11 vCPU-minutes."]}}